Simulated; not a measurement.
{"formula": "Nb3Ni3C", "space_group": "Fd-3m", "property": "phonon spectrum", "method": {"name": "harmonic phonons by finite displacements in r²SCAN", "program": "The DFT code for the forces and phonopy 4.13 for the interpolation, with our own scripts for the force constants and sums", "known_error": "In our tests on crystals that r²SCAN makes magnetic metals, the highest optical frequency at Γ, without any longitudinal shift, was typically 4% from the measured one and at worst 19% (12 crystals), but it gave a stable ferromagnet (hcp Co) a large imaginary mode in two programs."}, "notes": ["The force constants are from frozen waves at 3 distinct wavevectors, on a superlattice that is at least 16 Å across.", "The electrons are smeared by 0.15 eV, which weakens any anomaly that comes from the Fermi surface.", "The sums over the modes are given whether or not the crystal survives to each temperature, and leave out anharmonicity, thermal expansion, the electrons' part and the spins' part.", "The k-points can move a metal's low modes far: in our tests a denser mesh raised one by half in one metal, and made a large imaginary one real in another.", "The spectrum is that of this magnetic state, and weak moments that the real metal lacks could hide an instability.", "An instability that the Fermi surface causes between the calculated wavevectors could be missed, as could a weak one to a uniform strain.", "The Debye temperature is that of a Debye spectrum with the same mean frequency, and can lie far from the usual one, which rests on the sound waves.", "The dispersion's lines are in the reciprocal axes of the conventional cell, and run from Γ up to the wave that doubles the primitive cell. A point with * is interpolated, which is least sure for the lowest branches, and can make a real mode imaginary."], "caution": "Some of these results are doubtful; see the notes after them.", "structure": {"origin_choice": 2, "cell": {"a": 11.315}, "sites": [["Nb", "48f", 0.4289, 0.125, 0.125], ["Ni", "16c", 0, 0, 0], ["Ni", "32e", 0.2056, 0.2056, 0.2056], ["C", "16d", 0.5, 0.5, 0.5]], "relaxed_in": "r²SCAN", "starting_structure": "a calculated one from the Materials Project"}, "values": {"has_imaginary_modes": false, "highest_frequency_cm-1": 676, "optical_frequencies_at_gamma_cm-1": [71, 71, 81, 81, 81, 98, 98, 98, 114, 114, 119, 120, 120, 120, 120, 124, 124, 124, 124, 124, 130, 130, 130, 139, 139, 139, 143, 143, 143, 151, 151, 151, 181, 181, 181, 192, 192, 192, 192, 195, 195, 195, 196, 196, 196, 196, 196, 204, 204, 204, 207, 207, 207, 210, 214, 214, 214, 234, 234, 234, 240, 240, 259, 279, 279, 279, 283, 283, 283, 594, 594, 594, 611, 611, 611, 646, 663, 663, 663, 676, 676], "frequencies_at_zone_boundary_cm-1": {"X": [63, 63, 80, 80, 80, 80, 89, 89, 91, 91, 98, 98, 109, 109, 114, 114, 115, 115, 129, 129, 133, 133, 137, 137, 143, 143, 146, 146, 150, 150, 152, 152, 165, 165, 165, 165, 170, 170, 177, 177, 181, 181, 183, 183, 188, 188, 195, 195, 196, 196, 208, 208, 211, 211, 219, 219, 220, 220, 225, 225, 228, 228, 233, 233, 238, 238, 275, 275, 283, 283, 290, 290, 595, 595, 615, 615, 621, 621, 639, 639, 647, 647, 670, 670], "L": [64, 64, 79, 79, 79, 84, 84, 89, 89, 104, 109, 110, 111, 111, 112, 112, 113, 113, 114, 114, 126, 126, 131, 134, 134, 140, 145, 147, 147, 151, 151, 153, 153, 155, 156, 165, 165, 177, 178, 179, 184, 184, 186, 186, 193, 196, 196, 198, 203, 203, 206, 206, 210, 212, 213, 214, 214, 215, 222, 222, 229, 229, 233, 238, 238, 265, 269, 279, 283, 283, 284, 284, 595, 595, 602, 609, 620, 636, 636, 643, 643, 659, 672, 672]}, "dispersion_cm-1": {"(ζ, 0, 0)": {"ζ = 0": [0, 0, 0, 71, 71, 81, 81, 81, 98, 98, 98, 114, 114, 119, 120, 120, 120, 120, 124, 124, 124, 124, 124, 130, 130, 130, 139, 139, 139, 143, 143, 143, 151, 151, 151, 181, 181, 181, 192, 192, 192, 192, 195, 195, 195, 196, 196, 196, 196, 196, 204, 204, 204, 207, 207, 207, 209, 214, 214, 214, 234, 234, 234, 240, 240, 259, 279, 279, 279, 283, 283, 283, 594, 594, 594, 611, 611, 611, 646, 663, 663, 663, 676, 676], "ζ = 1/2*": [47, 47, 66, 73, 76, 84, 84, 95, 99, 99, 102, 106, 107, 112, 113, 114, 114, 117, 118, 118, 126, 126, 128, 131, 134, 134, 144, 144, 146, 146, 149, 149, 159, 159, 160, 175, 175, 179, 181, 183, 183, 187, 192, 192, 193, 193, 195, 196, 196, 199, 203, 206, 207, 207, 211, 213, 213, 215, 219, 219, 231, 231, 235, 237, 240, 265, 267, 281, 283, 283, 285, 285, 595, 595, 600, 613, 613, 622, 635, 654, 654, 666, 668, 674], "ζ = 1": [63, 63, 80, 80, 80, 80, 89, 89, 91, 91, 98, 98, 109, 109, 114, 114, 115, 115, 129, 129, 133, 133, 137, 137, 143, 143, 146, 146, 150, 150, 152, 152, 165, 165, 165, 165, 170, 170, 177, 177, 181, 181, 183, 183, 188, 188, 195, 195, 196, 196, 208, 208, 211, 211, 219, 219, 220, 220, 225, 225, 228, 228, 233, 233, 238, 238, 275, 275, 283, 283, 290, 290, 595, 595, 615, 615, 621, 621, 639, 639, 647, 647, 670, 670]}, "(ζ, ζ, 0)": {"ζ = 0": [0, 0, 0, 71, 71, 81, 81, 81, 98, 98, 98, 114, 114, 119, 120, 120, 120, 120, 124, 124, 124, 124, 124, 130, 130, 130, 139, 139, 139, 143, 143, 143, 151, 151, 151, 181, 181, 181, 192, 192, 192, 192, 195, 195, 195, 196, 196, 196, 196, 196, 204, 204, 204, 207, 207, 207, 209, 214, 214, 214, 234, 234, 234, 240, 240, 259, 279, 279, 279, 283, 283, 283, 594, 594, 594, 611, 611, 611, 646, 663, 663, 663, 676, 676], "ζ = 1/2*": [62, 63, 73, 75, 78, 80, 87, 95, 97, 99, 104, 107, 110, 111, 112, 113, 114, 117, 119, 124, 125, 126, 127, 128, 134, 136, 145, 145, 149, 152, 152, 156, 156, 157, 163, 164, 168, 175, 179, 181, 183, 186, 188, 189, 189, 194, 194, 198, 200, 204, 205, 209, 209, 210, 213, 213, 215, 216, 217, 222, 228, 232, 234, 237, 238, 262, 269, 279, 283, 283, 285, 287, 595, 597, 603, 611, 616, 623, 637, 646, 657, 658, 667, 671], "ζ = 1": [63, 63, 80, 80, 80, 80, 89, 89, 91, 91, 98, 98, 109, 109, 114, 114, 115, 115, 129, 129, 133, 133, 137, 137, 143, 143, 146, 146, 150, 150, 152, 152, 165, 165, 165, 165, 170, 170, 177, 177, 181, 181, 183, 183, 188, 188, 195, 195, 196, 196, 208, 208, 211, 211, 219, 219, 220, 220, 225, 225, 228, 228, 233, 233, 238, 238, 275, 275, 283, 283, 290, 290, 595, 595, 615, 615, 621, 621, 639, 639, 647, 647, 670, 670]}, "(ζ, ζ, ζ)": {"ζ = 0": [0, 0, 0, 71, 71, 81, 81, 81, 98, 98, 98, 114, 114, 119, 120, 120, 120, 120, 124, 124, 124, 124, 124, 130, 130, 130, 139, 139, 139, 143, 143, 143, 151, 151, 151, 181, 181, 181, 192, 192, 192, 192, 195, 195, 195, 196, 196, 196, 196, 196, 204, 204, 204, 207, 207, 207, 209, 214, 214, 214, 234, 234, 234, 240, 240, 259, 279, 279, 279, 283, 283, 283, 594, 594, 594, 611, 611, 611, 646, 663, 663, 663, 676, 676], "ζ = 1/4*": [44, 44, 73, 73, 76, 77, 77, 84, 101, 103, 103, 109, 111, 112, 112, 113, 114, 114, 118, 118, 124, 124, 128, 128, 128, 137, 143, 144, 144, 147, 147, 151, 155, 155, 162, 174, 174, 180, 180, 184, 184, 189, 192, 192, 193, 195, 195, 199, 200, 200, 203, 205, 205, 208, 213, 213, 214, 214, 216, 216, 233, 233, 234, 239, 239, 263, 274, 281, 281, 281, 283, 283, 594, 594, 598, 606, 619, 619, 637, 658, 658, 661, 673, 673], "ζ = 1/2": [64, 64, 79, 79, 79, 84, 84, 89, 89, 104, 109, 110, 111, 111, 112, 112, 113, 113, 114, 114, 126, 126, 131, 134, 134, 140, 145, 147, 147, 151, 151, 153, 153, 155, 156, 165, 165, 177, 178, 179, 184, 184, 186, 186, 193, 196, 196, 198, 203, 203, 206, 206, 210, 212, 213, 214, 214, 215, 222, 222, 229, 229, 233, 238, 238, 265, 269, 279, 283, 283, 284, 284, 595, 595, 602, 609, 620, 636, 636, 643, 643, 659, 672, 672]}}, "density_of_states": {"bin_width_cm-1": 40, "percent_of_modes": [0, 6, 16, 18, 18, 20, 3, 5, 0, 0, 0, 0, 0, 0, 3, 6, 6]}, "mean_frequency_cm-1": 235, "mean_frequency_by_element_cm-1": {"Nb": 159, "Ni": 186, "C": 609}, "debye_temperature_of_the_mean_frequency_K": 450, "widest_gap_cm-1": 304, "branch_groups": [{"branches": 72, "range_cm-1": [0, 290], "kinetic_energy_percent": {"Ni": 50, "Nb": 49}}, {"branches": 12, "range_cm-1": [594, 676], "kinetic_energy_percent": {"C": 95}}], "zero_point_energy_meV_per_atom": 43.6, "vibrational_free_energy_meV_per_atom": {"50 K": 43, "100 K": 41, "200 K": 25, "298 K": 0, "600 K": -118, "1000 K": -332}, "vibrational_entropy_J_per_K_mol_atoms": {"50 K": 2.2, "100 K": 8.8, "200 K": 20.4, "298 K": 28.7, "600 K": 44.9, "1000 K": 57.3}, "isochoric_heat_capacity_J_per_K_mol_atoms": {"50 K": 5.5, "100 K": 13.5, "200 K": 19.6, "298 K": 21.9, "600 K": 24.0, "1000 K": 24.6}, "isochoric_specific_heat_at_298_K_J_per_g_K": 0.328, "mean_on_site_force_constant_N_per_m": {"Nb": 176, "Ni": 130, "C": 270}, "rms_displacement_along_one_axis_at_298_K_Å": {"Nb": 0.075, "Ni": 0.074, "C": 0.066}, "rms_displacement_along_one_axis_at_0_K_Å": {"Nb": 0.037, "Ni": 0.042, "C": 0.051}}, "ground_state": {"method": "r²SCAN", "program": "dft", "energy_above_hull_meV_per_atom": 87, "magnetic_order": "ferromagnetic"}, "notes_on_the_results": {"notes": ["Those differ slightly, which adds to the error of any difference between the runs, and can by itself fail a check.", "The zone's boundary is listed only where a wave doubles the cell. The softest mode there has 95% of its kinetic energy on Nb. Nb moves furthest.", "The forces are those of its calculated ferromagnetic order at 0 K.", "The remaining notes are on the crystal's structure and ground state.", "DFT often gives a metal weak moments that the real one lacks, so this one's may not be real."]}, "run_times": {"this_property": ["r²SCAN single point, 9 runs (28 atoms, 6×6×6 k-mesh, spin-polarised): 31 s to 5.0 min each on 16 vCPUs, summing to 27 min.", "r²SCAN single point, 17 runs (56 atoms, 108 k-points, spin-polarised): 69 min to 1.9 h each on 16 vCPUs (AMD EPYC), summing to 28 h.", "phonopy, phonon spectrum and thermal properties from given force constants (28 atoms): 2 s on 4 vCPUs (AMD EPYC).", "phonopy, phonon density of states from given force constants (28 atoms): 2 s on 4 vCPUs (AMD EPYC).", "phonopy, phonon dispersion from given force constants (28 atoms): 2 s on 4 vCPUs (AMD EPYC).", "Together these used 455 vCPU-hours."]}}